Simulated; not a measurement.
{"material": "β-Ga₂O₃/β-AlIn₀.₅Ga₀.₅O₃ on β-Ga₂O₃(−201)", "family": "junctions of β-Ga₂O₃'s alloys", "design": {"substrate": "beta-Ga2O3", "face": "-201", "first": "beta-Ga2O3", "second": "beta-AlIn0.5Ga0.5O3"}, "junction": "β-Ga₂O₃/β-AlIn₀.₅Ga₀.₅O₃ on β-Ga₂O₃(−201)", "structure": "β-gallia", "substrate": "β-Ga₂O₃", "face": "(−201)", "method": {"program": "dft", "version": "0.2.0 for most permittivities and relaxations of superlattices", "settings": "PAW at 520 eV. Each layer is relaxed in r²SCAN as a strained bulk crystal. Its band edges are those of a dielectric-dependent hybrid, which is PBE0 with its share of exact exchange set once to the inverse of the layer's electronic permittivity in r²SCAN. r²SCAN adds the shifts from a finer k-mesh and from spin–orbit coupling. The potentials at the atoms of an r²SCAN superlattice line up the two layers, whose middles are held while the interfaces relax, and the barriers are the mean of its two interfaces'."}, "check_against_measurements": {"summary": "The barrier for electrons was compared with 10 measured junctions of β-(Al,Ga)₂O₃ on β-Ga₂O₃ (Bhuiyan et al., 2020, 2021 and 2023; Wakabayashi et al., 2018), each a valence offset from photoemission plus measured gaps, with up to 52% Al, which was rounded to eighths. Its mean error was 0.07 eV in a value and 0.12 eV in a change between two junctions, but nine of the ten come from one laboratory and are uncertain by 0.15 to 0.2 eV, and four are on (100), which isn't offered here since its calculated value depends by up to 0.2 eV on where the alloy's cell is cut. The barrier for holes, on which the type of alignment rests, failed its check, and the face's effect, alloys with In or more Al, other substrates and the gaps are unchecked.", "properties": {"barrier for electrons": {"bar": "met", "least_change_taken_as_resolved": "0.2 eV"}}, "failed": {"barrier for holes": "an error in a change of 0.133 eV, against a bar of 0.06 and 0.125 for predicting no change"}}, "warnings": "An alloy is one small ordered cell, the interfaces are undoped, and the atoms don't vibrate. Whether a layer could be grown, or would relax its strain, separate or take another structure, is untested.", "definitions": "The barrier for electrons is the second layer's conduction edge less the first's, and that for holes is the first's valence edge less the second's. Of the four methods, the last is the result, and the only one that the check against measurements speaks of. The substrate only sets the lattice in the plane. Strain is positive under tension, against a lattice that in an alloy is interpolated linearly between calculated ones.", "barriers_from_the_first_layer_into_the_second_eV": {"r²SCAN": {"electrons": 0.302, "holes": -0.412}, "HSE06": {"electrons": 0.211, "holes": -0.397}, "dielectric-dependent hybrid": {"electrons": 0.294, "holes": -0.217}, "that hybrid with spin–orbit coupling": {"electrons": 0.294, "holes": -0.217}}, "calculated_alignment": "staggered (type II)", "layers": [{"material": "β-Ga₂O₃", "is_an_ordered_model_of_an_alloy": false, "strains_along_the_cell_vectors_in_the_plane_percent": [0.0, 0.0], "principal_strains_in_the_plane_percent": [0.0, 0.0], "strain_along_the_growth_percent": -0.01, "mean_bonds_A": {"Ga–O": 1.998, "Ga–O in tetrahedra": 1.844}, "electronic_permittivity_r2scan": 3.77, "share_of_exact_exchange": 0.265, "orbitals_of_the_edges_r2scan": {"valence": {"O 2p": 0.986, "Ga 4p": 0.005, "Ga 3d": 0.007}, "conduction": {"O 2s": 0.318, "O 2p": 0.009, "Ga 4s": 0.66, "Ga 4p": 0.012}}, "gap_eV": {"r²SCAN": 3.023, "HSE06": 4.173, "dielectric-dependent hybrid": 5.05, "that hybrid with spin–orbit coupling": 5.05}, "structure_before_relaxing_A": {"symbols": ["O", "O", "O", "O", "O", "O", "O", "O", "O", "O", "O", "O", "Ga", "Ga", "Ga", "Ga", "Ga", "Ga", "Ga", "Ga"], "cell": [[14.736743, 0.0, 0.0], [0.0, 3.039, 0.0], [3.426622, 0.0, 4.690708]], "positions": [[3.293034, 0.0, 1.017884], [10.661405, 1.5195, 1.017884], [13.059038, 0.0, 1.031956], [5.690666, 1.5195, 1.031956], [8.21748, 0.0, 1.243038], [15.585851, 1.5195, 1.243038], [9.945886, 0.0, 3.44767], [2.577514, 1.5195, 3.44767], [5.104328, 0.0, 3.658752], [12.4727, 1.5195, 3.658752], [14.870332, 0.0, 3.672824], [7.50196, 1.5195, 3.672824], [5.031053, 0.0, 0.028144], [12.399424, 1.5195, 0.028144], [13.132313, 0.0, 4.662564], [5.763942, 1.5195, 4.662564], [14.729686, 0.0, 1.805923], [7.361314, 1.5195, 1.805923], [3.43368, 0.0, 2.884785], [10.802051, 1.5195, 2.884785]]}, "structure_after_relaxing_A": {"symbols": ["O", "O", "O", "O", "O", "O", "O", "O", "O", "O", "O", "O", "Ga", "Ga", "Ga", "Ga", "Ga", "Ga", "Ga", "Ga"], "cell": [[14.736743, 0.0, 0.0], [0.0, 3.039, 0.0], [3.426225, 0.0, 4.690446]], "positions": [[3.297421, 0.0, 1.017088], [10.665793, 1.5195, 1.017088], [13.067988, 0.0, 1.028597], [5.699616, 1.5195, 1.028597], [8.21696, 0.0, 1.236685], [15.585331, 1.5195, 1.236685], [9.946008, 0.0, 3.453761], [2.577637, 1.5195, 3.453761], [5.09498, 0.0, 3.661849], [12.463352, 1.5195, 3.661849], [14.865547, 0.0, 3.673358], [7.497175, 1.5195, 3.673358], [5.039426, 0.0, 0.014017], [12.407798, 1.5195, 0.014017], [13.123541, 0.0, 4.676429], [5.75517, 1.5195, 4.676429], [14.726074, 0.0, 1.811683], [7.357702, 1.5195, 1.811683], [3.436894, 0.0, 2.878763], [10.805266, 1.5195, 2.878763]]}}, {"material": "β-AlIn₀.₅Ga₀.₅O₃", "is_an_ordered_model_of_an_alloy": true, "strains_along_the_cell_vectors_in_the_plane_percent": [-1.62, -0.95], "principal_strains_in_the_plane_percent": [-1.62, -0.95], "strain_along_the_growth_percent": 1.44, "mean_bonds_A": {"In–O": 2.127, "Al–O": 1.968, "Al–O in tetrahedra": 1.788, "Ga–O in tetrahedra": 1.829}, "electronic_permittivity_r2scan": 3.44, "share_of_exact_exchange": 0.291, "orbitals_of_the_edges_r2scan": {"valence": {"O 2p": 0.97, "Al 3p": 0.018}, "conduction": {"O 2s": 0.264, "O 2p": 0.135, "In 5s": 0.232, "In 5p": 0.024, "Al 3s": 0.102, "Al 3p": 0.01, "Ga 4s": 0.229}}, "gap_eV": {"r²SCAN": 2.914, "HSE06": 3.988, "dielectric-dependent hybrid": 5.126, "that hybrid with spin–orbit coupling": 5.128}, "structure_before_relaxing_A": {"symbols": ["O", "O", "O", "O", "O", "O", "O", "O", "O", "O", "O", "O", "In", "Al", "In", "Al", "Al", "Ga", "Al", "Ga"], "cell": [[14.736743, 0.0, 0.0], [0.0, 3.039, 0.0], [3.468076, 0.0, 4.728892]], "positions": [[3.302029, 0.0, 1.02617], [10.670401, 1.5195, 1.02617], [13.068157, 0.0, 1.040356], [5.699786, 1.5195, 1.040356], [8.228465, 0.0, 1.253156], [15.596837, 1.5195, 1.253156], [9.976354, 0.0, 3.475736], [2.607983, 1.5195, 3.475736], [5.136662, 0.0, 3.688536], [12.505033, 1.5195, 3.688536], [14.90279, 0.0, 3.702723], [7.534418, 1.5195, 3.702723], [5.031301, 0.0, 0.028373], [12.399673, 1.5195, 0.028373], [13.173518, 0.0, 4.700519], [5.805146, 1.5195, 4.700519], [14.745646, 0.0, 1.820624], [7.377274, 1.5195, 1.820624], [3.459173, 0.0, 2.908269], [10.827545, 1.5195, 2.908269]]}, "structure_after_relaxing_A": {"symbols": ["O", "O", "O", "O", "O", "O", "O", "O", "O", "O", "O", "O", "In", "Al", "In", "Al", "Al", "Ga", "Al", "Ga"], "cell": [[14.736743, 0.0, 0.0], [0.0, 3.039, 0.0], [3.424913, 0.0, 4.759716]], "positions": [[3.081755, -0.0, 1.149091], [10.918214, 1.5195, 0.984015], [13.233516, 0.0, 0.891192], [5.628904, 1.5195, 1.2705], [8.149829, -0.0, 1.345905], [15.51059, 1.5195, 1.293833], [10.011827, 0.0, 3.413811], [2.651066, 1.5195, 3.465883], [4.928141, -0.0, 3.868524], [12.532752, 1.5195, 3.489216], [15.079901, 0.0, 3.610625], [7.243443, 1.5195, 3.775701], [4.948573, -0.0, 0.042468], [12.594672, 1.5195, -0.066787], [13.213083, 0.0, 4.717248], [5.566984, 1.5195, 4.826503], [14.769479, 0.0, 1.810564], [7.293885, 1.5195, 1.936476], [3.392178, -0.0, 2.949153], [10.867772, 1.5195, 2.823241]]}}], "superlattice": {"thicknesses_A": {"β-AlIn₀.₅Ga₀.₅O₃": 14.3, "β-Ga₂O₃": 14.1}, "atoms_held": [1, 4, 7, 10, 13, 16, 19, 22, 25, 28, 31, 34, 37, 40, 43, 46, 49, 52, 55, 58, 61, 64, 67, 70, 73, 76, 79, 82, 85, 88, 91, 94, 97, 100, 103, 106, 109, 112, 115, 118], "structure_before_relaxing_A": {"symbols": ["O", "O", "O", "O", "O", "O", "O", "O", "O", "O", "O", "O", "O", "O", "O", "O", "O", "O", "O", "O", "O", "O", "O", "O", "O", "O", "O", "O", "O", "O", "O", "O", "O", "O", "O", "O", "In", "In", "In", "Al", "Al", "Al", "In", "In", "In", "Al", "Al", "Al", "Al", "Al", "Al", "Ga", "Ga", "Ga", "Al", "Al", "Al", "Ga", "Ga", "Ga", "O", "O", "O", "O", "O", "O", "O", "O", "O", "O", "O", "O", "O", "O", "O", "O", "O", "O", "O", "O", "O", "O", "O", "O", "O", "O", "O", "O", "O", "O", "O", "O", "O", "O", "O", "O", "Ga", "Ga", "Ga", "Ga", "Ga", "Ga", "Ga", "Ga", "Ga", "Ga", "Ga", "Ga", "Ga", "Ga", "Ga", "Ga", "Ga", "Ga", "Ga", "Ga", "Ga", "Ga", "Ga", "Ga"], "cell": [[14.736743, 0.0, 0.0], [0.0, 3.039, 0.0], [5.816671, 0.0, 28.350486]], "positions": [[3.081755, 0.0, 1.149091], [6.506668, 0.0, 5.908807], [9.931581, 0.0, 10.668523], [10.918214, 1.5195, 0.984015], [14.343127, 1.5195, 5.743731], [3.031297, 1.5195, 10.503447], [13.233516, 0.0, 0.891192], [1.921686, 0.0, 5.650908], [5.346599, 0.0, 10.410624], [5.628904, 1.5195, 1.2705], [9.053817, 1.5195, 6.030216], [12.47873, 1.5195, 10.789932], [8.149829, 0.0, 1.345905], [11.574742, 0.0, 6.105621], [14.999655, 0.0, 10.865337], [0.773847, 1.5195, 1.293833], [4.19876, 1.5195, 6.053549], [7.623673, 1.5195, 10.813265], [10.011827, 0.0, 3.413811], [13.43674, 0.0, 8.173527], [16.861653, 0.0, 12.933243], [2.651066, 1.5195, 3.465883], [6.075979, 1.5195, 8.225599], [9.500892, 1.5195, 12.985315], [4.928141, 0.0, 3.868524], [8.353054, 0.0, 8.62824], [11.777967, 0.0, 13.387956], [12.532752, 1.5195, 3.489216], [15.957665, 1.5195, 8.248932], [4.645835, 1.5195, 13.008648], [15.079901, 0.0, 3.610625], [3.768071, 0.0, 8.370341], [7.192984, 0.0, 13.130057], [7.243443, 1.5195, 3.775701], [10.668356, 1.5195, 8.535417], [14.093269, 1.5195, 13.295133], [4.948573, 0.0, 0.042468], [8.373486, 0.0, 4.802184], [11.798399, 0.0, 9.5619], [18.411343, 1.5195, 28.283699], [1.282842, 1.5195, 4.692929], [4.707755, 1.5195, 9.452645], [13.213083, 0.0, 4.717248], [16.637996, 0.0, 9.476964], [5.326166, 0.0, 14.23668], [5.566984, 1.5195, 4.826503], [8.991897, 1.5195, 9.586219], [12.41681, 1.5195, 14.345935], [14.769479, 0.0, 1.810564], [3.457649, 0.0, 6.57028], [6.882562, 0.0, 11.329996], [7.293885, 1.5195, 1.936476], [10.718798, 1.5195, 6.696192], [14.143711, 1.5195, 11.455908], [3.392178, 0.0, 2.949153], [6.817091, 0.0, 7.708869], [10.242004, 0.0, 12.468585], [10.867772, 1.5195, 2.823241], [14.292685, 1.5195, 7.582957], [2.980855, 1.5195, 12.342673], [13.57216, 0.0, 15.296236], [16.998385, 0.0, 19.986682], [5.687867, 0.0, 24.677128], [6.203789, 1.5195, 15.296236], [9.630014, 1.5195, 19.986682], [13.056239, 1.5195, 24.677128], [8.605984, 0.0, 15.307745], [12.032209, 0.0, 19.998191], [15.458434, 0.0, 24.688637], [15.974355, 1.5195, 15.307745], [4.663837, 1.5195, 19.998191], [8.090062, 1.5195, 24.688637], [3.754956, 0.0, 15.515833], [7.181181, 0.0, 20.206279], [10.607406, 0.0, 24.896725], [11.123327, 1.5195, 15.515833], [14.549552, 1.5195, 20.206279], [17.975777, 1.5195, 24.896725], [5.484004, 0.0, 17.732909], [8.910229, 0.0, 22.423355], [12.336454, 0.0, 27.113801], [12.852376, 1.5195, 17.732909], [16.278601, 1.5195, 22.423355], [19.704826, 1.5195, 27.113801], [15.369719, 0.0, 17.940997], [18.795944, 0.0, 22.631443], [7.485426, 0.0, 27.321889], [8.001348, 1.5195, 17.940997], [11.427573, 1.5195, 22.631443], [14.853798, 1.5195, 27.321889], [10.403543, 0.0, 17.952506], [13.829768, 0.0, 22.642952], [17.255993, 0.0, 27.333398], [17.771914, 1.5195, 17.952506], [6.461396, 1.5195, 22.642952], [9.887621, 1.5195, 27.333398], [15.314165, 0.0, 14.293165], [4.003647, 0.0, 18.983611], [7.429872, 0.0, 23.674057], [7.945794, 1.5195, 14.293165], [11.372019, 1.5195, 18.983611], [14.798244, 1.5195, 23.674057], [8.661537, 0.0, 18.955577], [12.087762, 0.0, 23.646023], [15.513987, 0.0, 28.336469], [16.029909, 1.5195, 18.955577], [19.456134, 1.5195, 23.646023], [8.145616, 1.5195, 28.336469], [10.26407, 0.0, 16.090831], [13.690295, 0.0, 20.781277], [17.11652, 0.0, 25.471723], [17.632441, 1.5195, 16.090831], [6.321923, 1.5195, 20.781277], [9.748148, 1.5195, 25.471723], [13.711633, 0.0, 17.157911], [17.137858, 0.0, 21.848357], [5.82734, 0.0, 26.538803], [6.343262, 1.5195, 17.157911], [9.769487, 1.5195, 21.848357], [13.195712, 1.5195, 26.538803]]}, "structure_after_relaxing_A": {"symbols": ["O", "O", "O", "O", "O", "O", "O", "O", "O", "O", "O", "O", "O", "O", "O", "O", "O", "O", "O", "O", "O", "O", "O", "O", "O", "O", "O", "O", "O", "O", "O", "O", "O", "O", "O", "O", "In", "In", "In", "Al", "Al", "Al", "In", "In", "In", "Al", "Al", "Al", "Al", "Al", "Al", "Ga", "Ga", "Ga", "Al", "Al", "Al", "Ga", "Ga", "Ga", "O", "O", "O", "O", "O", "O", "O", "O", "O", "O", "O", "O", "O", "O", "O", "O", "O", "O", "O", "O", "O", "O", "O", "O", "O", "O", "O", "O", "O", "O", "O", "O", "O", "O", "O", "O", "Ga", "Ga", "Ga", "Ga", "Ga", "Ga", "Ga", "Ga", "Ga", "Ga", "Ga", "Ga", "Ga", "Ga", "Ga", "Ga", "Ga", "Ga", "Ga", "Ga", "Ga", "Ga", "Ga", "Ga"], "cell": [[14.736743, 0.0, 0.0], [0.0, 3.039, 0.0], [5.816671, 0.0, 28.350486]], "positions": [[3.167523, 0.0, 1.179735], [6.506668, 0.0, 5.908807], [9.932242, -0.0, 10.653719], [10.783033, 1.5195, 0.977059], [14.343127, 1.5195, 5.743731], [3.000637, 1.5195, 10.54407], [13.154886, -0.0, 0.97029], [1.921686, 0.0, 5.650908], [5.334028, -0.0, 10.395583], [5.744526, 1.5195, 1.244095], [9.053817, 1.5195, 6.030216], [12.480725, 1.5195, 10.806421], [8.318746, 0.0, 1.305557], [11.574742, 0.0, 6.105621], [14.972693, -0.0, 10.813333], [0.717245, 1.5195, 1.311903], [4.19876, 1.5195, 6.053549], [7.621998, 1.5195, 10.814842], [10.038789, 0.0, 3.465815], [13.43674, 0.0, 8.173527], [16.692736, -0.0, 12.973591], [2.652741, 1.5195, 3.464306], [6.075979, 1.5195, 8.225599], [9.557495, 1.5195, 12.967245], [4.940711, 0.0, 3.883565], [8.353054, 0.0, 8.62824], [11.856597, 0.0, 13.308858], [12.530758, 1.5195, 3.472727], [15.957665, 1.5195, 8.248932], [4.530214, 1.5195, 13.035053], [15.07924, 0.0, 3.625429], [3.768071, 0.0, 8.370341], [7.107216, -0.0, 13.099413], [7.274102, 1.5195, 3.735078], [10.668356, 1.5195, 8.535417], [14.228449, 1.5195, 13.302089], [5.027201, -0.0, 0.026579], [8.373486, 0.0, 4.802184], [11.813254, -0.0, 9.560785], [18.302069, 1.5195, 28.388744], [1.282842, 1.5195, 4.692929], [4.691374, 1.5195, 9.453371], [13.198228, 0.0, 4.718363], [16.637996, 0.0, 9.476964], [5.247538, 0.0, 14.252569], [5.583365, 1.5195, 4.825777], [8.991897, 1.5195, 9.586219], [12.526084, 1.5195, 14.24089], [14.71805, -0.0, 1.84656], [3.457649, 0.0, 6.57028], [6.861527, 0.0, 11.29605], [7.429069, 1.5195, 1.877579], [10.718798, 1.5195, 6.696192], [14.165357, 1.5195, 11.459563], [3.413212, -0.0, 2.983098], [6.817091, 0.0, 7.708869], [10.293432, 0.0, 12.432588], [10.846125, 1.5195, 2.819585], [14.292685, 1.5195, 7.582957], [2.84567, 1.5195, 12.401569], [13.477714, 0.0, 15.267965], [16.998385, 0.0, 19.986682], [5.682761, -0.0, 24.688716], [6.350891, 1.5195, 15.319049], [9.630014, 1.5195, 19.986682], [13.071822, 1.5195, 24.647315], [8.691016, 0.0, 15.210606], [12.032209, 0.0, 19.998191], [15.459788, 0.0, 24.713568], [15.870243, 1.5195, 15.299617], [4.663837, 1.5195, 19.998191], [8.075372, 1.5195, 24.676234], [3.586732, 0.0, 15.559243], [7.181181, 0.0, 20.206279], [10.617563, -0.0, 24.925533], [11.178866, 1.5195, 15.513647], [14.549552, 1.5195, 20.206279], [17.963651, 1.5195, 24.882427], [5.473847, 0.0, 17.704101], [8.910229, 0.0, 22.423355], [12.504678, -0.0, 27.070391], [12.864502, 1.5195, 17.747207], [16.278601, 1.5195, 22.423355], [19.649288, 1.5195, 27.115987], [15.368365, -0.0, 17.916067], [18.795944, 0.0, 22.631443], [7.400394, -0.0, 27.419028], [8.016038, 1.5195, 17.9534], [11.427573, 1.5195, 22.631443], [14.95791, 1.5195, 27.330018], [10.408649, 0.0, 17.940918], [13.829768, 0.0, 22.642952], [17.350439, -0.0, 27.361669], [17.756331, 1.5195, 17.982319], [6.461396, 1.5195, 22.642952], [9.740519, 1.5195, 27.310585], [15.217845, 0.0, 14.294218], [4.003648, 0.0, 18.983611], [7.414414, -0.0, 23.671023], [8.062502, 1.5195, 14.173912], [11.372019, 1.5195, 18.983611], [14.811534, 1.5195, 23.668294], [8.676996, 0.0, 18.958611], [12.087763, 0.0, 23.646023], [15.610308, -0.0, 28.335416], [16.016619, 1.5195, 18.96134], [19.456134, 1.5195, 23.646023], [8.028908, 1.5195, 28.455722], [10.309093, -0.0, 16.064972], [13.690295, 0.0, 20.781277], [17.133405, -0.0, 25.505695], [17.490932, 1.5195, 16.145454], [6.321923, 1.5195, 20.781277], [9.721808, 1.5195, 25.454738], [13.694748, 0.0, 17.123939], [17.137858, 0.0, 21.848357], [5.782317, 0.0, 26.564662], [6.369602, 1.5195, 17.174896], [9.769487, 1.5195, 21.848357], [13.337222, 1.5195, 26.48418]]}}, "run_times": ["r²SCAN relaxation of a strained layer in the DFT code (20 atoms): 19 s on 16 vCPUs (AMD EPYC).", "r²SCAN bands and permittivity of a strained layer in the DFT code (20 atoms): 196 s on 16 vCPUs (AMD EPYC).", "r²SCAN, HSE06, dielectric-dependent hybrid and spin–orbit levels of a strained layer in the DFT code (20 atoms): 56 s on 16 vCPUs (Intel Xeon).", "r²SCAN relaxation of a strained layer in the DFT code (20 atoms): 22 s on 16 vCPUs (AMD EPYC).", "r²SCAN bands and permittivity of a strained layer in the DFT code (20 atoms): 38 s on 16 vCPUs (AMD EPYC).", "r²SCAN, HSE06, dielectric-dependent hybrid and spin–orbit levels of a strained layer in the DFT code (20 atoms): 33 s on 16 vCPUs (AMD EPYC).", "r²SCAN relaxation of the superlattice (120 atoms): 37 s on 16 vCPUs (AMD EPYC)."]}